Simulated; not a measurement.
{"formula": "ErHg3", "space_group": "P6_3/mmc", "property": "surface energy and work function", "of": {"face": "(1 0 -1 1)", "termination": "2 Hg, with ErHg at 1.24 Å beneath it as cut"}, "method": {"name": "r²SCAN on a slab", "program": "our DFT code", "known_error": "In our r²SCAN tests, work functions were 0.2 eV too low on average and up to 0.7 (37 faces of 16 crystals), and five elements' mean surface energies within 21% of measurement; compounds' are untested."}, "notes": ["The surface stress is rough: in our test on one face of a metal, it went from 0.8 to 1.9 N/m with the mesh and the thickness.", "The cut breaks 20.3 Er–Hg (3.10 to 3.28 Å) and 20.3 Hg–Hg (3.10 to 3.27 Å) bonds per nm², for the two new faces together.", "The slab is bare and stoichiometric. A learned potential (PET-OMat) chose its cut and starting positions, from which r²SCAN relaxed it. A reconstruction may have been missed, and no other thickness was tried.", "The values leave out spin–orbit coupling.", "The remaining notes are on the crystal's structure and ground state.", "Er is calculated as trivalent, with its 4f electrons held in the core, so their moment and levels are left out. Its PAW file is pslibrary's, regenerated with an added f projector that was set by agreement with VASP.", "The ground state's values with spin–orbit coupling are our DFT code's without it, plus the changes that VASP finds in r²SCAN, since our DFT code can't add it with our PAW files that hold 4f electrons in the core."], "caution": "The crystal's structure or ground state is in some doubt; see the notes after the results.", "values": {"surface_energy_J_per_m2": 0.79, "work_function_eV": 4.1, "tensile_surface_stress_averaged_over_directions_N_per_m": 1.6, "outer_atoms_move_out_from_slab_middle_A": {"Hg": -0.04}}, "structure": {"cell": {"a": 6.55, "c": 4.917}, "sites": [["Er", "2c", "1/3", "2/3", 0.25], ["Hg", "6h", 0.8331, 0.6662, 0.25]], "relaxed_in": "r²SCAN", "starting_structure": "a calculated one from the Materials Project", "slab": {"atoms": 24, "thickness_A": 11.1, "surface_cell": {"a": 6.55, "b": 8.19, "gamma": 66.4}}}, "ground_state": {"method": "r²SCAN", "program": "our DFT code", "energy_above_hull_meV_per_atom": 0, "magnetic_order_without_4f_moments": "none"}, "notes_on_the_results": {"notes": ["The remaining notes are on the crystal's structure and ground state.", "Learned potentials relaxed some other structures of this formula and put them higher, and DFT didn't calculate them, so one may still be lower."]}, "run_times": {"this_property": ["The learned potential PET-OMat, first guess at the structure, which DFT may not use (8 atoms): 10 s on 4 vCPUs (Intel Xeon).", "The learned potential PET-OMat, screening and relaxations of candidate slabs, 3 runs (at most 112 atoms): from 24 s (1 face) to 2.5 min (12 faces) on 16 vCPUs (Intel Xeon), summing to 3.5 min.", "Our DFT code, r²SCAN relaxation in a fixed cell, 3 runs (24 atoms, cell with vacuum): from 17 s (36 k-points, 4 steps) to 61 s (36 k-points, 6 steps) on 16 vCPUs (AMD EPYC), summing to 2.0 min.", "Our DFT code, r²SCAN single point, 3 runs (24 atoms, cell with vacuum): from 16 s to 81 s (both of those: 81 k-points) on 16 vCPUs, summing to 2.0 min.", "Our DFT code, r²SCAN single point, 3 runs (8 atoms): from 20 s (1,134 k-points) to 67 s (1,188 k-points) on 4 vCPUs (AMD EPYC), summing to 2.3 min.", "Together these used 2.2 vCPU-hours.", "These runs were for 3 cuts of its faces together."]}}